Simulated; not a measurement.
{"formula": "Ca6YSe8", "space_group": "Fm-3m", "property": "relaxed structure and formation energy", "method": {"name": "r²SCAN+rVV10", "program": "dft"}, "notes": ["A learned potential took the relaxation's first steps, and DFT finished it. No distortion of lower symmetry was looked for, except any that an order of spins or orbitals brings, so the crystal may be unstable against one.", "The hull is built from a list of measured and predicted phases of these elements, in the same method. Most of those were relaxed by a learned potential and then loosely by DFT, which in a few left the potential's cell as it was.", "In our tests the cohesive energies of 22 transition metals missed by 0.4 eV per atom on average, and a compound carries its elements' errors in proportion.", "The states at the Fermi level are averaged over about 0.1 eV.", "A label such as Se1 counts that element's sites, in the structure's order.", "The formation energy is relative to fcc Ca, hcp Y (ferromagnetic in r²SCAN+rVV10, unlike the real metal; the moments lower that metal by about 40 meV per Y atom) and trigonal Se.", "Our list of phases has no other structure of this formula, so none was compared."], "structure": {"cell": {"a": 11.767}, "sites": [["Ca", "24d", 0, 0.25, 0.25], ["Y", "4a", 0, 0, 0], ["Se", "8c", 0.25, 0.25, 0.25], ["Se", "24e", 0.2429, 0, 0]], "relaxed_in": "r²SCAN+rVV10", "before_relaxation": {"source": "a calculated one from the Alexandria database", "space_group": "Fm-3m", "cell": {"a": 11.886}, "sites": [["Ca", "24d", 0, 0.25, 0.25], ["Y", "4a", 0, 0, 0], ["Se", "8c", 0.25, 0.25, 0.25], ["Se", "24e", 0.242, 0, 0]]}}, "values": {"formation_energy_eV_per_atom": -2.155, "energy_above_hull_meV_per_atom": 85, "cohesive_energy_eV_per_atom": 4.77, "band_gap_eV": 0.0, "states_at_fermi_level_per_eV_per_atom": 0.48, "unenhanced_sommerfeld_coefficient_mJ_per_K2_per_mol_of_atoms": 1.13, "density_g_per_cm3": 3.92, "volume_Å3_per_atom": 27.16, "magnetic_order": "none", "dimensions_of_bonding": 3, "is_polar": false, "nearest_neighbours_Å": {"Y–Se": 2.86, "Ca–Se": 2.94}, "neighbours": {"Ca": "6 Se at 2.94 Å [CaSe₆ octahedron, angles 87 to 93°]", "Y": "6 Se at 2.86 Å [YSe₆ octahedron]", "Se1": "6 Ca at 2.94 Å", "Se2": "1 Y at 2.86 Å and 4 Ca at 2.94 Å"}, "lowest_mixture_of_other_formulas": [{"formula": "CaSe", "space_group": "Fm-3m", "share_of_atoms": 0.8, "formation_energy_eV_per_atom": -2.337, "structure_is_from": "the Materials Project"}, {"formula": "Y8Se15", "space_group": "Amm2", "share_of_atoms": 0.192, "formation_energy_eV_per_atom": -1.936, "structure_is_by_analogy": true}, {"formula": "Se", "share_of_atoms": 0.008}], "energy_above_that_mixture_meV_per_atom": 85}, "notes_on_the_results": {"notes": ["Through its 6 Se, Ca shares edges with 8 Ca and 2 Y, and corners with 6 Ca (Ca–Se–Ca 177 to 180°). Through its 6 Se, Y shares edges with 12 Ca.", "No lower state came from starting with parallel spins.", "Its Fermi level lies about 0.3 eV below a gap of about 2.5 eV, with 1 hole between them for every 15 atoms."], "on_the_method": {"known_error": "On compounds with a large volume per atom in our tests, it missed measured formation enthalpies by 0.06 eV per atom and volumes by 1.7% on average. Its competing phases and elements may have used any of our builds. Put on one zero, their energies agreed within 0.13 meV per atom in nine of ten, but about one magnetic run in fifty ended in another state."}}, "run_times": {"relaxation_and_ground_state": ["The learned potential PET-MAD, first guess at the structure, which DFT may not use (15 atoms): 9 s on 4 vCPUs (AMD EPYC).", "r²SCAN+rVV10 single point, 3 runs (15 atoms): from 8 s (5×5×5 k-mesh, light settings) to 31 s (3×3×3 k-mesh, spin-polarised) on 4 vCPUs, summing to 52 s.", "r²SCAN+rVV10 single point, 2 runs (15 atoms, 5×5×5 k-mesh, spin-polarised, light settings): 5 to 6 s each on 16 vCPUs (AMD EPYC).", "r²SCAN+rVV10 relaxation (15 atoms, 5×5×5 k-mesh, 5 steps): 12 s on 16 vCPUs (AMD EPYC).", "r²SCAN+rVV10 single point with band energies (15 atoms, 5×5×5 k-mesh, bands at 29 k-points): 7 s on 16 vCPUs (AMD EPYC).", "Together these used 12 vCPU-minutes."]}}